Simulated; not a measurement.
{"formula": "ZnGeF6", "space_group": "P-31c", "property": "lattice thermal conductivity", "of": {"temperature_K": 300}, "method": {"name": "the phonons' Boltzmann equation with three-phonon, four-phonon and isotope scattering, and wave-like tunnelling between branches, on forces from r²SCAN", "program": "The DFT code, phono3py 4.13 and FourPhonon 1.3, with our own scripts for the force constants", "known_error": "In our test of r²SCAN near 300 K on 44 crystals that are bonded in three dimensions, it lay typically 13% above single crystals' measured values and 50% above polycrystals', and one in ten was off by a factor of 2."}, "notes": ["The crystal is taken as perfectly ordered, and any mixing of its elements on one kind of site, as in a solid solution, would usually lower the conductivity, and greatly if their masses differ widely.", "The conductivity is a mean over directions, for the perfect lattice as it is at 0 K, whether or not that survives to this temperature.", "The force constants were fitted to the forces in 84 randomly displaced supercells, with Born charges found by perturbation theory with r²SCAN.", "The strongest bonds set the cubic forces' share, which says little of a loosely held atom.", "The carriers' medians are weighted by the heat that each mode carries, and that of the free path needn't be the product of the other two. These medians follow whichever modes still carry the heat, so more scattering can raise them.", "Branches are counted from the lowest at each wavevector.", "The phonons' mesh has 405 wavevectors, and a listed mode's share of the heat is that of all its equivalent wavevectors together. The modes nearest Γ also stand for the longer waves that the mesh misses, so their shares, and those of the lowest frequencies, depend on the mesh.", "Tunnelling between branches is in the conductivity, and is left out of the shares of the heat and of the medians.", "Wavevectors q are in the reciprocal axes of the conventional cell.", "The remaining notes are on the crystal's structure and ground state.", "The gap of a halide in r²SCAN is typically 25 to 35% too narrow, by our tests."], "caution": "The crystal's structure or ground state is in some doubt; see the notes after the results.", "values": {"conductivity_W_per_m_K": 4.8, "conductivity_by_axis_W_per_m_K": {"a": 4.3, "b": 4.3, "c": 5.9}, "isotopically_pure_conductivity_W_per_m_K": 4.9, "conductivity_in_100_nm_grains_W_per_m_K": 3.7, "conductivity_by_axis_within_one_100_nm_grain_W_per_m_K": {"a": 3.2, "b": 3.2, "c": 4.7}, "frequency_below_which_heat_is_carried_in_100_nm_grains_cm-1": {"50%": 72, "90%": 206}, "percent_of_heat_by_the_lowest_three_branches_in_100_nm_grains": 63, "lattice_thermal_diffusivity_mm2_per_s": 1.7, "isochoric_heat_capacity_MJ_per_m3_K": 2.91, "heat_carriers": {"median_free_path_nm": 22, "median_speed_km_per_s": 2.5, "median_lifetime_ps": 7.3, "percent_of_heat_capacity_that_carries_half_the_heat": 1.3}, "frequency_below_which_heat_is_carried_cm-1": {"50%": 58, "90%": 159}, "percent_of_heat_by_frequency_cm-1": {"0 to 50": 39, "50 to 100": 42, "100 to 150": 9, "150 to 200": 3, "200 to 250": 2, "250 to 300": 1, "over 300": 4}, "percent_of_heat_by_branch": {"1": 30, "2": 20, "3": 22, "4": 5, "5": 7, "6": 3, "7 to 48": 14}, "modes_that_carry_the_most_heat": [{"branch": 1, "at": "q = (1/9, 0, 1/5)", "equivalent_wavevectors": 12, "frequency_cm-1": 29, "speed_km_per_s": 2.5, "lifetime_ps": 44, "percent_of_heat": 6.3}, {"branch": 1, "at": "q = (1/9, 0, 0)", "equivalent_wavevectors": 6, "frequency_cm-1": 21, "speed_km_per_s": 2.3, "lifetime_ps": 71, "percent_of_heat": 5.3}, {"branch": 3, "at": "q = (1/9, 0, 0)", "equivalent_wavevectors": 6, "frequency_cm-1": 36, "speed_km_per_s": 3.9, "lifetime_ps": 23, "percent_of_heat": 5.0}, {"branch": 2, "at": "q = (1/9, 0, 1/5)", "equivalent_wavevectors": 12, "frequency_cm-1": 32, "speed_km_per_s": 3.0, "lifetime_ps": 19, "percent_of_heat": 4.1}, {"branch": 3, "at": "q = (1/9, 0, 1/5)", "equivalent_wavevectors": 12, "frequency_cm-1": 55, "speed_km_per_s": 4.6, "lifetime_ps": 7.0, "percent_of_heat": 3.4}, {"branch": 3, "at": "q = (0, 0, 1/5)", "equivalent_wavevectors": 2, "frequency_cm-1": 39, "speed_km_per_s": 5.1, "lifetime_ps": 29, "percent_of_heat": 3.1}, {"branch": 2, "at": "q = (1/9, 0, 0)", "equivalent_wavevectors": 6, "frequency_cm-1": 29, "speed_km_per_s": 3.2, "lifetime_ps": 18, "percent_of_heat": 2.5}, {"branch": 2, "at": "q = (2/9, 0, 1/5)", "equivalent_wavevectors": 12, "frequency_cm-1": 52, "speed_km_per_s": 2.7, "lifetime_ps": 11, "percent_of_heat": 1.5}], "heat_capacity_weighted_anharmonic_linewidth_percent_of_frequency": 2.5, "cubic_forces_at_classical_thermal_displacements_percent_of_harmonic": 17, "four_phonon_percent_of_heat_carrying_phonons_scattering": 9, "tunnelling_percent_of_conductivity": 8}, "structure": {"cell": {"a": 4.846, "c": 9.027}, "sites": [["Zn", "2c", "1/3", "2/3", 0.25], ["Ge", "2b", 0, 0, 0], ["F", "12i", 0.0189, 0.3124, 0.1157]], "relaxed_in": "r²SCAN", "starting_structure": "a calculated one from the Alexandria database"}, "ground_state": {"method": "r²SCAN", "program": "dft", "energy_above_hull_meV_per_atom": 10, "magnetic_order": "none"}, "notes_on_the_results": {"notes": ["The conductivity would be 10% higher without four-phonon scattering, and 1% higher in the relaxation-time approximation.", "Our own correction for the longest sound waves, which phono3py's mesh samples poorly, gives 13% of the conductivity.", "The grains' walls are taken to scatter every phonon. The conductivity in grains includes 0.39 W/(m K) of tunnelling, which was calculated again with the walls' scattering added to the modes' widths. The values by axis within one grain include tunnelling.", "Tunnelling isn't calculated again for the mean values without four-phonon scattering and with one isotope of each element, but is held at 0.39 W/(m K).", "By the fitted force constants, the lowest optical mode at Γ is 97 cm⁻¹, moving the atoms mostly perpendicular to c, with 63% of its kinetic energy on F and 37% on Ge; and the lowest mode of the waves that double the cell, at A, is 56 cm⁻¹, moving the atoms mostly perpendicular to c, with 50% of its kinetic energy on F, 28% on Ge and 22% on Zn. A mode can be low because its atoms are heavy, so these shares needn't show which atom is held most loosely.", "A separate calculation of its harmonic spectrum, by frozen waves, found no imaginary mode at its own wavevectors.", "The remaining notes are on the crystal's structure and ground state.", "The crystal lies 10 meV per atom above another structure of this formula, one built by analogy with a form of ZnSnF₆, in space group R-3."]}, "run_times": {"this_property": ["Drawing of randomly displaced supercells: 3 s on 4 vCPUs (AMD EPYC).", "r²SCAN single point, 72 runs: from 4 s (80 atoms, 4 k-points) to 27 s (80 atoms, 6 k-points) on 16 vCPUs, summing to 12 min.", "r²SCAN single point, 16 runs (48 atoms): from 11 s (6 k-points) to 25 s (2×2×2 k-mesh) on 4 vCPUs (Intel Xeon), summing to 4.9 min.", "r²SCAN DFPT permittivity and Born charges with their ground state (16 atoms, 75 k-points, further k-points of its own for the field's response): 13 s on 16 vCPUs (Intel Xeon).", "phono3py and FourPhonon, phonon Boltzmann transport with three-phonon scattering and randomly sampled four-phonon processes, after a fit of force constants to given forces (16 atoms, 405 three-phonon q-points): 3.7 min on 16 vCPUs (AMD EPYC).", "Together these used 4.6 vCPU-hours."]}}